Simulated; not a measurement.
{"formula": "Y6Te5S", "space_group": "C2/m", "property": "Bader charges", "method": {"name": "r²SCAN+rVV10, with Bader's analysis of the density", "program": "our DFT code", "known_error": "In our tests on over 100 crystals, our DFT code's and VASP's mean charges of an element differed by 0.01 e in the median, and by about 0.3 e at most, in perchlorates, where our DFT code's match a calculation with all the electrons."}, "notes": ["Sites are numbered by element in the order of the structure's list, and are given only where an element's atoms differ by 0.05 e or more.", "A Bader charge is not an oxidation state: in a salt it's usually smaller, and in an alloy it also counts how the atoms share the space.", "Our own script averages the atoms' charges, and gives any maximum of the density on a bond between two like atoms of a non-metal or metalloid to those atoms.", "Electrons between the atoms, as in an electride, count as an atom's unless the density has a maximum there.", "The values leave out spin–orbit coupling."], "structure": {"cell": {"a": 7.443, "b": 12.849, "c": 7.377, "beta": 109.35}, "sites": [["Y", "4i", 0.2873, 0, 0.7308], ["Y", "8j", 0.2182, 0.3536, 0.7209], ["Te", "2a", 0, 0, 0], ["Te", "4g", 0, 0.322, 0], ["Te", "4h", 0, 0.1641, 0.5], ["S", "2d", 0, 0.5, 0.5]], "relaxed_in": "r²SCAN+rVV10", "starting_structure": "a calculated one from the Alexandria database"}, "values": {"mean_charges_e": {"Y": 1.61, "Te": -1.48, "S": -2.25}, "charges_of_unlike_sites_e": {"Te1": -1.45, "Te2": -1.46, "Te3": -1.51}, "mean_basin_volumes_Å3": {"Y": 17.1, "Te": 40.2, "S": 29.0}}, "ground_state": {"method": "r²SCAN+rVV10", "program": "our DFT code", "energy_above_hull_meV_per_atom": 21, "magnetic_order": "none"}, "run_times": {"this_property": ["Our DFT code, r²SCAN+rVV10 single point with Bader charges (12 atoms, 288 k-points): 26 s on 16 vCPUs (AMD EPYC)."]}}